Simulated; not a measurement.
{"formula": "CaB4O7", "space_group": "P2_1/c", "property": "relaxed structure and ground state", "method": {"name": "vdW-DF-cx", "program": "VASP 6.6.1", "in_general": "The crystal is relaxed with density functional theory in VASP, a plane-wave PAW code, using vdW-DF-cx, a nonlocal van der Waals functional, with spin. DFT starts from a learned potential's guess (PET-MAD or PET-OMat) where that lies near the starting structure, and from the starting structure too where the guess goes far. A few collinear magnetic orders are tried wherever a moment survives, and the relaxation keeps the starting symmetry unless such an order lowers it. All this is at 0 K, for perfectly ordered crystals, without zero-point energy, spin–orbit coupling or a Hubbard U. VASP gives the energies, forces and stresses, and our own optimiser moves the atoms and the cell, with the stress corrected for the finite cutoff."}, "structure": {"cell": {"a": 7.795, "b": 9.895, "c": 14.414, "beta": 121.63}, "sites": [["Ca", "4e", 0.0167, 0.1181, 0.3474], ["Ca", "4e", 0.3631, 0.081, 0.0661], ["B", "4e", 0.0827, 0.5681, 0.6799], ["B", "4e", 0.1222, 0.709, 0.5483], ["B", "4e", 0.223, 0.1064, 0.8015], ["B", "4e", 0.2284, 0.1801, 0.2104], ["B", "4e", 0.2741, 0.673, 0.8662], ["B", "4e", 0.2906, 0.5855, 0.0338], ["B", "4e", 0.3051, 0.1065, 0.6538], ["B", "4e", 0.4356, 0.7062, 0.5405], ["O", "4e", 0.0141, 0.147, 0.9285], ["O", "4e", 0.0707, 0.0222, 0.8011], ["O", "4e", 0.1192, 0.6521, 0.0416], ["O", "4e", 0.1505, 0.2506, 0.2621], ["O", "4e", 0.2013, 0.0478, 0.1782], ["O", "4e", 0.2174, 0.5765, 0.9142], ["O", "4e", 0.218, 0.6709, 0.7586], ["O", "4e", 0.2569, 0.6355, 0.5365], ["O", "4e", 0.2709, 0.0348, 0.7245], ["O", "4e", 0.3125, 0.0548, 0.5692], ["O", "4e", 0.3241, 0.2473, 0.6657], ["O", "4e", 0.3863, 0.7174, 0.4257], ["O", "4e", 0.3998, 0.1081, 0.9112], ["O", "4e", 0.4696, 0.6653, 0.0923]], "relaxed_in": "vdW-DF-cx", "starting_structure": "a measured one from the Crystallography Open Database", "before_relaxation": {"space_group": "P2_1/c", "cell": {"a": 7.85, "b": 9.95, "c": 14.381, "beta": 120.96}, "sites": [["Ca", "4e", 0.0176, 0.1179, 0.3476], ["Ca", "4e", 0.3633, 0.0809, 0.0667], ["B", "4e", 0.083, 0.568, 0.681], ["B", "4e", 0.131, 0.709, 0.551], ["B", "4e", 0.221, 0.108, 0.802], ["B", "4e", 0.224, 0.18, 0.208], ["B", "4e", 0.278, 0.673, 0.869], ["B", "4e", 0.29, 0.586, 0.035], ["B", "4e", 0.303, 0.106, 0.654], ["B", "4e", 0.436, 0.707, 0.541], ["O", "4e", 0.008, 0.147, 0.926], ["O", "4e", 0.069, 0.025, 0.802], ["O", "4e", 0.121, 0.654, 0.044], ["O", "4e", 0.149, 0.25, 0.261], ["O", "4e", 0.197, 0.049, 0.178], ["O", "4e", 0.219, 0.577, 0.916], ["O", "4e", 0.221, 0.668, 0.761], ["O", "4e", 0.259, 0.637, 0.538], ["O", "4e", 0.272, 0.037, 0.725], ["O", "4e", 0.31, 0.054, 0.57], ["O", "4e", 0.317, 0.248, 0.663], ["O", "4e", 0.386, 0.719, 0.426], ["O", "4e", 0.397, 0.11, 0.912], ["O", "4e", 0.471, 0.665, 0.093]]}}, "values": {"volume_Å3_per_atom": 9.86, "density_g_per_cm3": 2.74, "formation_energy_eV_per_atom": -2.697, "band_gap_eV": 5.87, "least_direct_gap_eV": 5.87, "magnetic_order": "none"}, "measured": ["The calculation began from the structure of COD 1531019 (Zayakina and Brovkin, Kristallografiya, 1977)."], "notes_on_the_results": {"notes": ["Relaxed CaB₄O₇: space group P2_1/c, 96 atoms in the primitive cell, 9.86 Å³ per atom, 2.74 g/cm³", "Neighbours: Ca1 has 8 O at 2.33 to 2.86 Å. Ca2 has 8 O (7 at 2.25 to 2.54 and 1 at 3.09 Å) [1 more O at 3.31 Å]. B1, B3, B6 and B8 have 4 O at 1.43 to 1.55 Å. B2, B4, B5 and B7 have 3 O at 1.35 to 1.41 Å. O1 and O13 have 2 B at 1.41 to 1.54 Å (116 to 128° apart) and 2 Ca at 2.41 to 2.61 Å. O2, O4, O5, O6, O11 and O12 have 2 B at 1.37 to 1.52 Å (117 to 136° apart) and 1 Ca at 2.33 to 2.54 Å. O3 and O8 have 2 B (1 at 1.36 to 1.38 and 1 at 1.53 to 1.55 Å) (117 to 120° apart) and 1 Ca at 2.25 to 2.36 Å. O7 and O10 have 2 B at 1.35 to 1.48 Å (124 to 129° apart) and 1 Ca at 2.67 to 2.86 Å. O9 has 2 B at 1.38 and 1.52 Å (121° apart) and 2 Ca at 2.44 and 3.09 Å. O14 has 2 B at 1.43 Å (109° apart). The shortest Ca–B distance is 2.84 Å and Ca–Ca 3.87 Å.", "Formation energy: −2.697 eV per atom, from fcc Ca (space group Fm-3m), α-rhombohedral B (space group R-3m) and O₂ molecules.", "Magnetism: no moments survive from a start with parallel spins.", "Band gap (vdW-DF-cx): 5.87 eV, direct, at Γ."]}, "run_times": {"this_calculation": ["The learned potential PET-MAD, first guess at the structure, which DFT may not use (96 atoms): 63 s on 4 vCPUs (AMD EPYC).", "VASP, vdW-DF-cx single point, 2 runs (96 atoms): 11 min (6 k-points, spin-polarised, light settings) and 19 min (24 k-points) on 32 vCPUs (AMD EPYC).", "The learned potential PET-OMat, finite-difference Hessian to precondition DFT's relaxation (96 atoms): 41 s on 4 vCPUs (Intel Xeon).", "VASP, vdW-DF-cx relaxation (96 atoms, 6 k-points, 5 steps): 31 min on 32 vCPUs (AMD EPYC).", "VASP, vdW-DF-cx single point with band energies (96 atoms, 12 k-points, bands at 70 k-points): 82 min on 32 vCPUs (AMD EPYC).", "Together these used 76 vCPU-hours."]}}